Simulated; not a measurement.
{"step": "CH3C* + O* → CH2C* + OH*", "face": "Rh(111)", "about": "Part of a network of reactions for the thermal atomic layer deposition of Rh on itself. The slab was cut from the crystal at rev-vdW-DF2's lattice (a = 3.811 Å), and is 6.6 Å thick, with its lowest 50% of atoms held. In rev-vdW-DF2's tests of this slab with Cl, CO and an adatom, a finer k-mesh than the energies' moved an energy of adsorption by up to 0.01 eV (0.6%), a wider cell (where the site was the same) by 0.04 eV (2.1%), and more held layers by 0.06 eV (3.0%), where the percentages are of those energies' mean size. The clean slab has no moment in rev-vdW-DF2, but r²SCAN+rVV10 has a magnetic state that is 3 meV an atom lower, which isn't used.", "method": "Plane-wave PAW DFT in our DFT code. rev-vdW-DF2 made the structures and vibrations, from starts that learned potentials proposed, and r²SCAN+rVV10, optB88-vdW and RPBE are single points on those structures. optB88-vdW is close kin to rev-vdW-DF2, so their agreement shows little, and RPBE has no dispersion, so it binds large fragments too weakly. A star marks what is adsorbed. Each fragment is alone in its cell on a clean face, where a film that grows is crowded and rough. Energies are electronic, with no zero-point energy unless they say so. The slab is Rh64, with its lowest 32 atoms held, in a cell of 1.01 nm² by 22.5 Å, with a dipole correction. Its k-mesh is 2×2 shifted for structures and 3×3 shifted for energies, which are extrapolated from a Gaussian smearing of 0.2 eV. Each energy had a search for lower electronic states. rev-vdW-DF2's also tested for a magnet, and the other methods have spin only where it found one. Wavenumbers are with the slab held still, so by the reduced mass the stretch of a bond to one of its atoms is too low, by up to about half where that atom is much the lighter. Reactants and products are each at their lowest found, and apart, from runs that aren't among those timed here. Atoms count as bonded within 1.22 times the sum of their covalent radii plus 0.1 Å, and hollows of different stacking aren't told apart.", "search": "The learned potential PET-MAD began 18 scans and 40 guesses with the bonds half made, and refined the lowest, which it also tried at 24 other places. Another learned potential climbed from 32 copies of the lowest tops. DFT tried 4 of the lowest paths, and a lower one may exist. Moves between sites and conformers are taken to be faster than the step. One calculator jumped between all these structures, which is the likely cause of any warning on its trajectory's energy.", "known_errors": ["Against 15 barriers of small molecules on Ru, Rh, Ir and NiAl, derived from measurements (three are those of functionals that match molecular beams, one of them RPBE), the mean absolute error was 0.41 eV (46% of the mean size) in rev-vdW-DF2, 0.50 (55%) in r²SCAN+rVV10, 0.35 (39%) in optB88-vdW and 0.16 (18%) in RPBE. On average rev-vdW-DF2 put the 7 from the gas 0.56 eV (77%) too low, the 5 splittings on the surface 0.29 eV (31%) too low and the 3 recombinations 0.28 eV (22%) too high. In rev-vdW-DF2, 29 differences between them of over 0.2 eV (0.87 on average) were 58% off, and 86% had the right sign. So rev-vdW-DF2 missed our pass mark (0.2 eV and 25%, with differences under 50% off and 85% right in sign). RPBE met it. Trends between faces are barely tested. No measured case had a halogen, a precursor or a large ligand, or was on Mo or a silicide.", "A random 162 steps were searched again on PET-MAD alone, about three times as hard and from another seed. In rev-vdW-DF2 its top was over 0.1 eV lower (about 14% of a typical barrier) in 24, and that much higher in 11. Only 10 of the lower ones were converged saddles that lead to the products, and those were at most 0.5 eV lower.", "As a test of the program alone, VASP made r²SCAN+rVV10 single points on the same structures for 1099 steps of smaller fragments without spin. Its barriers differed from our DFT code's by a mean 0.004 eV (0.6% of their mean size), and by at most 0.03."], "outcome": "The top is a saddle that was converged on DFT's forces, with a negative curvature along its mode. DFT relaxations from its two sides gave the structures before and after it. Those could stop at 0.05 eV/Å, so either may be a shelf and no true minimum.", "top_above_the_reactants_eV": {"rev-vdW-DF2": 1.47, "r²SCAN+rVV10": 1.53, "optB88-vdW": 1.5, "RPBE": 1.58, "range": "0.11 eV, 7% of their mean size (0.06 eV without RPBE)"}, "reaction_energy_eV": {"rev-vdW-DF2": 0.52, "r²SCAN+rVV10": 0.43, "optB88-vdW": 0.56, "RPBE": 0.71, "range": "0.28 eV, 50% of their mean size (0.13 eV without RPBE)", "signs": "agree"}, "rates": {"about": "By transition-state theory, at kT/h over the highest in free energy of the top and the two sides, with no tunnelling, diffusion or count of equivalent paths. Where two fragments meet, a constant is per site, and is to be multiplied by both coverages. The adsorbate's atoms vibrate harmonically on a rigid slab, with imaginary modes and those under 50 cm⁻¹ raised to that, which understates the entropy of what is loosely bound.", "°C": [200, 300, 400], "forward": {"rev-vdW-DF2_zero_point_change_to_the_top_eV": -0.17, "rev-vdW-DF2_prefactor_over_the_top_at_300_°C_per_s": "3.4e+12", "log10_rate_constant_per_s": {"rev-vdW-DF2": [-1.3, 1.1, 2.9], "r²SCAN+rVV10": [-2.0, 0.5, 2.4], "optB88-vdW": [-1.7, 0.8, 2.6], "RPBE": [-2.6, 0.1, 2.0], "range": [1.3, 1.0, 0.9], "range_without_RPBE": [0.7, 0.6, 0.5]}}, "backward": {"rev-vdW-DF2_zero_point_change_to_the_top_eV": -0.14, "rev-vdW-DF2_prefactor_over_the_top_at_300_°C_per_s": "5.4e+12", "log10_rate_constant_per_s": {"rev-vdW-DF2": [4.1, 5.7, 6.7], "r²SCAN+rVV10": [2.4, 4.3, 5.5], "optB88-vdW": [4.2, 5.7, 6.8], "RPBE": [4.9, 6.3, 7.3], "range": [2.5, 2.0, 1.8], "range_without_RPBE": [1.8, 1.4, 1.3]}}}, "in_rev-vdW-DF2": {"apart": {"CH3C*": "C to 3 Rh", "O*": "O to 3 Rh", "CH2C*": "C to 3 Rh; C to 1 Rh", "OH*": "O to 3 Rh"}, "along_the_path": {"before": {"eV_against_the_top_on_the_structures_mesh": -1.32, "parting_C2–H3_Å": 1.1, "forming_H3–O6_Å": 2.69, "bonded": "C to 3 Rh; O to 3 Rh"}, "top": {"eV_against_the_top_on_the_structures_mesh": 0.0, "parting_C2–H3_Å": 1.54, "forming_H3–O6_Å": 1.16, "bonded": "C to 3 Rh; O to 3 Rh"}, "after": {"eV_against_the_top_on_the_structures_mesh": -0.7, "parting_C2–H3_Å": 3.85, "forming_H3–O6_Å": 0.97, "bonded": "C to 3 Rh; C to 1 Rh; O to 3 Rh"}}, "at_the_top": {"bonds_to_the_slab_Å": {"C1–Rh(s)": [1.98, 2.04, 2.07], "O6–Rh(s)": [2.06, 2.14, 2.16]}, "own_bonds_Å": {"C1–C2": 1.4, "C2–H4": 1.1, "C2–H5": 1.1, "H3–O6": 1.16}, "bader_charge_e": -0.82, "bader_charges_e": {"C1": -0.33, "C2": -0.15, "H3": 0.45, "H4": 0.06, "H5": 0.06, "O6": -0.9}, "work_function_eV": {"clean": 5.43, "with_it": 5.13}, "d_band_centre_of_the_bonded_atoms_when_clean_eV": -1.77, "largest_move_of_a_slab_atom_Å": 0.12, "wavenumbers_cm-1": "1225i 163 202 266 333 371 420 430 461 536 857 939 1095 1201 1321 1394 2974 3056", "structure_Å": "C1 0.00 0.00 1.37; C2 -0.19 -0.35 2.71; H3 -1.00 -1.57 2.27; H4 -0.82 0.29 3.34; H5 0.64 -0.85 3.24; O6 -1.36 -2.32 1.46; Rh(s) 0.09 -1.61 0.07; Rh(s) -1.28 0.79 0.08; Rh(s) 1.43 0.74 0.12; Rh(s) -1.28 -3.96 0.05; Rh(s) -2.68 -1.59 0.06"}}, "run_times": ["a search for a fragment's poses with the learned potential PET-MAD (69 atoms): 118 s on 16 vCPUs (AMD EPYC).", "a search for a step's saddles with the learned potential PET-MAD (70 atoms): 324 s on 16 vCPUs (AMD EPYC).", "rev-vdW-DF2 search for a saddle and its ends in our DFT code, with the learned potential PET-MAD choosing the steps, 2 runs (70 atoms): 396 to 578 s each on 16 vCPUs (AMD EPYC).", "rev-vdW-DF2 relaxation of a slab in our DFT code (64 atoms): 27 s on 16 vCPUs (AMD EPYC).", "rev-vdW-DF2 single point on a slab in our DFT code, with a search for lower electronic states, 3 runs (64 to 70 atoms): 21 to 311 s each on 16 vCPUs (AMD EPYC).", "r²SCAN+rVV10 single point on a slab in our DFT code, with a search for lower electronic states, 2 runs (64 to 70 atoms): 103 to 173 s each on 16 vCPUs (AMD EPYC).", "optB88-vdW single point on a slab in our DFT code, with a search for lower electronic states, 2 runs (64 to 70 atoms): 43 to 50 s each on 16 vCPUs (AMD EPYC).", "RPBE single point on a slab in our DFT code, with a search for lower electronic states, 2 runs (64 to 70 atoms): 26 to 35 s each on 16 vCPUs (AMD EPYC).", "searches for saddles and their ends with a learned potential, and not DFT (70 atoms): 15 s on one shared H100.", "rev-vdW-DF2 force constants of an adsorbate by finite differences in our DFT code (70 atoms): 393 s on 16 vCPUs (AMD EPYC)."]}